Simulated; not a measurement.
{"formula": "Ba6BiSe2I3", "space_group": "C2/m", "property": "orbital make-up of the electronic states", "method": {"name": "r²SCAN+rVV10, with Löwdin's projections of the states", "program": "our DFT code", "known_error": "In our tests on 61 crystals, our DFT code and VASP agreed within 0.05 eV on a centre and 1 point on a share nine times in ten, but another choice of orbitals often changes a share by 10 to 60% of itself, and typically moves a centre by 0.1 eV, or by 0.3 for an early metal's d and 0.7 for a metal's p."}, "notes": ["Our DFT code projects the states on free atoms' orbitals, made orthogonal by Löwdin's method, and our own script averages over energy, so counts and shares are approximate.", "A shell's centre is the mean energy of the middle 80% of its filled states, over all its element's atoms, and its marks are the means around their 10% and 90% points. Its count includes its share of the bonds, so a formally empty shell has one too.", "Energies are from the Fermi level, and states are counted down to −17 eV. A shell may have gaps between its marks, so its centre is a mean and needn't be a level. Weight in a distant band can pull a mark far out, and the centre too.", "Densities of states are of both spins, and are converged to about 5%, except beside narrow peaks and in dips. Those at the Fermi level are averaged over about 0.1 eV, so beside a steep edge they take in its tail.", "The rest of the states lies in shells that aren't named, such as most elements' outer s, or in no orbital, as between the atoms. Most metals' empty p shells aren't projected on, so their neighbours' counts and shares take in part of that weight.", "The empty d shell of Ba is projected on for the shares, and not for the counts.", "The d shell of Ba is wide enough to take in part of the neighbours' states, so its weight at the Fermi level can be too high.", "These states are calculated without spin–orbit coupling, which would split Ba 5p, Bi 6p, I 5p and Se 4p."], "values": {"filled_shells": {"Ba 5p": {"electrons_per_atom": 6.0, "centre_eV": -14.96, "lower_mark_eV": -15.5, "upper_mark_eV": -14.4}, "Bi 6s": {"electrons_per_atom": 1.8, "centre_eV": -10.57, "lower_mark_eV": -11.7, "upper_mark_eV": -10.5}, "Bi 6p": {"electrons_per_atom": 5.0, "centre_eV": -2.06, "lower_mark_eV": -2.8, "upper_mark_eV": -2.0}, "Se 4p": {"electrons_per_atom": 5.4, "centre_eV": -3.86, "lower_mark_eV": -4.2, "upper_mark_eV": -3.7}, "I 5p": {"electrons_per_atom": 5.7, "centre_eV": -5.54, "lower_mark_eV": -5.9, "upper_mark_eV": -5.2}}, "states_at_the_fermi_level_per_eV_per_atom": 0.37, "mean_states_per_eV_per_atom_in_ranges_from_the_fermi_level": {"−1.5 to 0 eV": 0.11, "−0.3 to 0 eV": 0.31, "0 to 0.3 eV": 0.49, "0 to 1.5 eV": 0.71}, "shares_at_the_fermi_level_percent": {"Ba 5d": 89, "I 5p": 2, "Bi 6p": 1, "Se 4p": 1, "the rest": 6}, "states_at_the_fermi_level_per_eV_per_atom_of_its_element": {"Ba 5d": 0.66, "Bi 6s": 0.001, "Bi 6p": 0.063, "Se 4p": 0.026, "I 5p": 0.031}}, "structure": {"cell": {"a": 8.368, "b": 14.496, "c": 8.536, "beta": 109.08}, "sites": [["Ba", "4i", 0.2715, 0, 0.7802], ["Ba", "8j", 0.2464, 0.1721, 0.2225], ["Bi", "2a", 0, 0, 0], ["Se", "4g", 0, 0.3328, 0], ["I", "2d", 0, 0.5, 0.5], ["I", "4h", 0, 0.162, 0.5]], "relaxed_in": "r²SCAN+rVV10", "starting_structure": "a calculated one from the Alexandria database"}, "ground_state": {"method": "r²SCAN+rVV10", "program": "our DFT code", "energy_above_hull_meV_per_atom": 1, "magnetic_order": "none"}, "notes_on_the_results": {"notes": ["Within 1.5 eV of the Fermi level the density of states, per eV and atom and averaged over about 0.1 eV, is highest (0.95) at the upper end of that range. Unaveraged, it is under 0.002, as in a gap or a very light band, from about −1.89 to −0.79 eV."]}, "run_times": {"this_property": ["Our DFT code, r²SCAN+rVV10 single point with density of states, 2 runs (12 atoms, 5×5×5 k-mesh, 800-point k-mesh for the density of states): 2.3 to 3.7 min each on 16 vCPUs (Intel Xeon).", "Of these, the runs added for the analysis of the shells (methods run: r²SCAN+rVV10) used 37 vCPU-minutes.", "Of these, the runs added for the analysis of the Fermi level (methods run: r²SCAN+rVV10) used 59 vCPU-minutes.", "A calculation may also rest on runs that weren't added for it."]}}